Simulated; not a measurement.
{"formula": "Zn5Te4S", "space_group": "Imm2", "property": "point defect", "of": {"defect": "N on S's site"}, "method": {"name": "HSE06 supercell at one k-point, with the atoms held where r²SCAN+rVV10 left them after a search in PBEsol, and corrected for its size", "program": "VASP 6.6.1, with our DFT code for the band gap and the permittivities, and pydefect 0.10.1 for the correction"}, "notes": ["Charges from +1 to −1 were calculated, in a supercell of 50 atoms whose images lie 10.3 Å apart. There, at one mean-value k-point, away from Γ, VASP relaxed ten defect structures with PBEsol, and then, with r²SCAN+rVV10, the best at each charge that the defect held. A relaxation stops, often at its first step in the second functional, once it is predicted to gain under 4 meV more in the first or 8 meV in the second, and that gain is counted. One that runs out of steps may have up to 50 meV left. The size correction (after Kumagai and Oba) uses a static permittivity of 10.1 to 10.5 by axis.", "Only the nearest neighbours are listed, so longer bonds may be left out.", "A shallow level's depth isn't the hybrid's own, since the model takes its mass and permittivity from the study in r²SCAN.", "The remaining notes are on the crystal's structure and ground state.", "The gap in r²SCAN+rVV10 is typically 20 to 30% too narrow, by our tests.", "With spin–orbit coupling a gap in r²SCAN+rVV10 is usually too narrow, so it needn't be nearer the real one than the gap without."], "caution": "Some of these results are doubtful; see the notes after them.", "values": {"host_band_gap_eV": 1.97, "stable_charges": [0, -1], "transition_levels": [{"charges": "0/-1", "above_valence_band_eV": 0.05, "below_conduction_band_eV": 1.92, "kind": "shallow acceptor"}]}, "structure": {"cell": {"a": 4.204, "b": 21.059, "c": 5.909}, "sites": [["Zn", "2a", 0, 0, 0], ["Zn", "4d", 0, 0.2007, 0.0522], ["Zn", "4d", 0, 0.4113, 0.0535], ["Te", "4d", 0, 0.0953, 0.2894], ["Te", "4d", 0, 0.3048, 0.2916], ["S", "2b", 0, 0.5, 0.2928]], "relaxed_in": "r²SCAN+rVV10", "starting_structure": "a calculated one, made by putting other elements into a structure from the Materials Project or the Crystallography Open Database and relaxing it with the learned potential PET-OMat"}, "ground_state": {"method": "r²SCAN+rVV10", "program": "our DFT code", "energy_above_hull_meV_per_atom": 30, "magnetic_order": "none"}, "notes_on_the_results": {"notes": ["VASP then ran HSE06 on two of the defect's structures and on the perfect cell, with the atoms held. Those are the states that were stable in r²SCAN or might become so, and the hybrid hasn't tested any other charge. The valence-band top is the perfect cell's highest level, moved by r²SCAN's step from its k-point to the true top, and the gap of 2.0 eV is HSE06's by our DFT code. These values leave out spin–orbit coupling, which narrows the ground state's gap by 0.16 eV.", "As the Fermi level rises through the gap, the defect's charge goes from 0 to −1. (0/−1) is shallow: no deeper state of its hole was found, and a hydrogen-like model with a calculated band mass of 0.38 free-electron masses binds it by roughly 0.049 eV. No positive state was found to be stable in the gap.", "Counting from the valence-band top, the study from r²SCAN+rVV10's energies, in the same gap, has (0/−1) shallow, about 0.049 eV from the valence-band top by a hydrogen-like model.", "At a charge of −1, it has 4 Zn at 1.97 Å, where S had 4 Zn at 2.34 to 2.43 Å.", "In HSE06 some of the charge is in a band at a charge of 0, so that state is left out.", "These further numbers aren't settled. A state at a charge of 0 isn't counted, since some of the charge is in a band. If it is counted, then by HSE06's own states, at 0 and −1, (0/−1) lies 0.07 eV above the valence-band top. The energy of so spread a hole depends on the cell. At its one k-point, the perfect crystal's highest filled level lies 0.21 eV below the valence-band top, and the hole gains up to 0.10 eV by exchange with itself."], "on_the_method": {"known_error": "Only two deep acceptors' levels were checked, which were 0.06 and 0.13 eV deeper than measured."}}, "run_times": {"this_property": ["Our DFT code, r²SCAN single point, 2 runs (10 atoms): 11 s (40 k-points) and 23 s (200 k-points) on 4 vCPUs (AMD EPYC).", "Our DFT code, r²SCAN single point with band energies, 3 runs (10 atoms): from 10 s (40 k-points, bands at 8 k-points) to 23 s (40 k-points, bands at 60 k-points) on 4 vCPUs, summing to 46 s.", "Our DFT code, HSE06 single point with band energies (10 atoms, 48 k-points, bands at 1 k-point): 91 s on 16 vCPUs (AMD EPYC).", "Our DFT code, r²SCAN DFPT Γ-point phonons, permittivity and Born charges with their ground state (10 atoms, 64 k-points, 432-point k-mesh for the density and further k-points of its own for the field's response): 7.2 min on 4 vCPUs (Intel Xeon Platinum 8488C).", "pydefect, finite-size charge corrections, 10 runs: 2 to 3 s each on 4 vCPUs (AMD EPYC), summing to 21 s.", "Its runs, timed or not, include those on the perfect crystal, and the semilocal search for the defect's structures."]}}